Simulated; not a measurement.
{"formula": "Ti12Al3Sb", "space_group": "Pmmm", "property": "orbital make-up of the electronic states", "method": {"name": "r²SCAN, with Löwdin's projections of the states", "program": "our DFT code", "known_error": "In our tests on 61 crystals, our DFT code and VASP agreed within 0.05 eV on a centre and 1 point on a share nine times in ten, but another choice of orbitals often changes a share by 10 to 60% of itself, and typically moves a centre by 0.1 eV, or by 0.3 for an early metal's d and 0.7 for a metal's p."}, "notes": ["Our DFT code projects the states on free atoms' orbitals, made orthogonal by Löwdin's method, and our own script averages over energy, so counts and shares are approximate.", "A shell's centre is the mean energy of the middle 80% of its filled states, over all its element's atoms, and its marks are the means around their 10% and 90% points. Its count includes its share of the bonds, so a formally empty shell has one too.", "Energies are from the Fermi level, and states are counted down to −17 eV. A shell may have gaps between its marks, so its centre is a mean and needn't be a level. Weight in a distant band can pull a mark far out, and the centre too.", "Densities of states are of both spins, and are converged to about 5%, except beside narrow peaks and in dips. Those at the Fermi level are averaged over about 0.1 eV, so beside a steep edge they take in its tail.", "The rest of the states lies in shells that aren't named, such as most elements' outer s, or in no orbital, as between the atoms. Most metals' empty p shells aren't projected on, so their neighbours' counts and shares take in part of that weight.", "These states are calculated without spin–orbit coupling, which would split Sb 5p.", "The remaining notes are on the crystal's structure and ground state.", "r²SCAN can give a metal moments that are too large, or that the real one lacks, and can choose the wrong order."], "caution": "The crystal's structure or ground state is in some doubt; see the notes after the results.", "structure": {"cell": {"a": 5.184, "b": 5.183, "c": 10.332}, "sites": [["Ti", "2i", 0.2516, 0, 0], ["Ti", "2j", 0.2451, 0, 0.5], ["Ti", "2r", 0, 0.5, 0.125], ["Ti", "2r", 0, 0.5, 0.3719], ["Ti", "4v", 0.5, 0.2476, 0.2444], ["Al", "1f", 0.5, 0.5, 0], ["Al", "2q", 0, 0, 0.2511], ["Sb", "1h", 0.5, 0.5, 0.5]], "relaxed_in": "r²SCAN", "starting_structure": "a calculated one from the Alexandria database"}, "values": {"filled_shells": {"Ti 3d": {"electrons_per_atom": 2.9, "centre_eV": -1.29, "lower_mark_eV": -3.3, "upper_mark_eV": -0.2}, "Al 3p": {"electrons_per_atom": 2.8, "centre_eV": -2.17, "lower_mark_eV": -4.0, "upper_mark_eV": -0.8}, "Sb 5s": {"electrons_per_atom": 1.5, "centre_eV": -10.72, "lower_mark_eV": -10.9, "upper_mark_eV": -8.1}, "Sb 5p": {"electrons_per_atom": 3.8, "centre_eV": -4.06, "lower_mark_eV": -5.3, "upper_mark_eV": -1.9}}, "states_at_the_fermi_level_per_eV_per_atom": 0.95, "mean_states_per_eV_per_atom_in_ranges_from_the_fermi_level": {"−1.5 to 0 eV": 1.14, "−0.3 to 0 eV": 1.12, "0 to 0.3 eV": 0.8, "0 to 1.5 eV": 1.0}, "shares_at_the_fermi_level_percent": {"Ti 3d": 82, "Al 3p": 6, "Sb 5p": 1, "the rest": 12}, "states_at_the_fermi_level_per_eV_per_atom_of_its_element": {"Ti 3d": 1.03, "Al 3p": 0.3, "Sb 5s": 0.017, "Sb 5p": 0.11}}, "ground_state": {"method": "r²SCAN", "program": "our DFT code", "energy_above_hull_meV_per_atom": 49, "magnetic_order": "ferromagnetic", "kind_of_order_is_decided_in_this_method": false}, "notes_on_the_results": {"notes": ["Within 1.5 eV of the Fermi level the density of states, per eV and atom and averaged over about 0.1 eV, is highest (1.42) at the lower end of that range. Within 1.5 eV of the Fermi level it is lowest (0.68) at the upper end of that range.", "The remaining notes are on the crystal's structure and ground state.", "The magnetic order is undecided, since the lowest states are too close to rank with confidence."]}, "run_times": {"this_property": ["Our DFT code, r²SCAN single point with density of states, 2 runs (16 atoms, 196 k-points, 1,183-point k-mesh for the density of states, spin-polarised): 2.0 to 3.0 min each on 16 vCPUs (Intel Xeon)."]}}